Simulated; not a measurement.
{"formula": "K2SrCdF6", "space_group": "P2_1/c", "property": "relaxed structure and formation energy", "method": {"name": "r²SCAN", "program": "dft", "known_error": "On oxides and halides in our tests, it missed measured formation enthalpies by 0.07 eV per atom and volumes by 1% on average. Its competing phases and elements may have used any of our builds. Put on one zero, their energies agreed within 0.13 meV per atom in nine of ten, but about one magnetic run in fifty ended in another state."}, "notes": ["A learned potential took the relaxation's first steps, and DFT finished it. No distortion of lower symmetry was looked for, except any that an order of spins or orbitals brings, so the crystal may be unstable against one.", "The hull is built from a list of measured and predicted phases of these elements, in the same method. Most of those were relaxed by a learned potential and then loosely by DFT, which in a few left the potential's cell as it was.", "A label such as F1 counts that element's sites, in the structure's order.", "The formation energy is relative to bcc K, fcc Sr (ferromagnetic in r²SCAN, unlike the real metal; the moments lower that metal by about 8 meV per Sr atom), hcp Cd and F₂ molecules.", "Our list of phases has no other structure of this formula, so none was compared.", "The gap of a halide in r²SCAN is typically 25 to 35% too narrow, by our tests."], "values": {"formation_energy_eV_per_atom": -3.177, "energy_above_hull_meV_per_atom": 34, "cohesive_energy_eV_per_atom": 4.16, "band_gap_eV": 5.68, "gap_is_direct": false, "least_direct_gap_eV": 5.93, "density_g_per_cm3": 3.72, "volume_Å3_per_atom": 17.5, "magnetic_order": "none", "dimensions_of_bonding": 3, "is_polar": false, "nearest_neighbours_Å": {"Cd–F": 2.23, "Sr–F": 2.39, "K–F": 2.64}, "neighbours": {"K": "8 F at 2.64 to 3.20 Å [1 more F at 3.68 Å]", "Sr": "6 F (4 at 2.39 and 2 at 2.40 Å) [SrF₆ octahedron, angles 86 to 94°]", "Cd": "6 F (4 at 2.23 and 2 at 2.24 Å) [CdF₆ octahedron]", "F1": "1 Cd at 2.23 Å, 1 Sr at 2.39 Å and 2 K at 2.64 and 2.70 Å", "F2": "1 Cd at 2.23 Å, 1 Sr at 2.39 Å and 3 K (1 at 2.65, 1 at 2.89 and 1 at 3.20 Å)", "F3": "1 Cd at 2.24 Å, 1 Sr at 2.40 Å and 3 K (1 at 2.66, 1 at 2.87 and 1 at 3.17 Å)"}, "shortest_distances_of_other_pairs_Å": {"K–Cd": 3.61, "K–Sr": 3.62}, "lowest_mixture_of_other_formulas": [{"formula": "KCdF3", "space_group": "Pnma", "share_of_atoms": 0.5, "formation_energy_eV_per_atom": -2.707, "structure_is_from": "the Materials Project"}, {"formula": "SrF2", "space_group": "Fm-3m", "share_of_atoms": 0.3, "formation_energy_eV_per_atom": -4.24, "structure_is_from": "the Materials Project"}, {"formula": "KF", "space_group": "Fm-3m", "share_of_atoms": 0.2, "formation_energy_eV_per_atom": -2.929, "structure_is_from": "the Materials Project"}], "energy_above_that_mixture_meV_per_atom": 34}, "structure": {"cell": {"a": 6.199, "b": 6.395, "c": 10.738, "beta": 124.7}, "sites": [["K", "4e", 0.2673, 0.0525, 0.7503], ["Sr", "2a", 0, 0, 0], ["Cd", "2d", 0.5, 0, 0.5], ["F", "4e", 0.1569, 0.0419, 0.2601], ["F", "4e", 0.2678, 0.6988, 0.054], ["F", "4e", 0.3623, 0.215, 0.057]], "relaxed_in": "r²SCAN", "before_relaxation": {"source": "a calculated one from the Alexandria database", "space_group": "P2_1/c", "cell": {"a": 6.295, "b": 6.482, "c": 10.94, "beta": 124.76}, "sites": [["K", "4e", 0.2642, 0.0489, 0.75], ["Sr", "2a", 0, 0, 0], ["Cd", "2d", 0.5, 0, 0.5], ["F", "4e", 0.1585, 0.0411, 0.2586], ["F", "4e", 0.263, 0.6979, 0.052], ["F", "4e", 0.3606, 0.2124, 0.0549]]}}, "notes_on_the_results": {"notes": ["Through its 6 F, Sr shares corners with 6 Cd. Through its 6 F, Cd shares corners with 6 Sr. That count leaves out K.", "No moments survive from a start with parallel spins.", "The band gap is indirect, from the zone-boundary point k = (0.5, 0, 0) to Γ. The least direct gap lies at Γ. Here k is in the reciprocal axes of the conventional cell."]}, "run_times": {"relaxation_and_ground_state": ["The learned potential PET-MAD, first guess at the structure, which DFT may not use (20 atoms): 19 s on 4 vCPUs (AMD EPYC).", "r²SCAN single point (20 atoms, 36 k-points, spin-polarised): 28 s on 4 vCPUs (Intel Xeon).", "r²SCAN single point (20 atoms, 120 k-points): 15 s on 16 vCPUs (Intel Xeon).", "r²SCAN relaxation (20 atoms, 36 k-points, 3 steps): 9 s on 16 vCPUs (Intel Xeon).", "r²SCAN single point with band energies, 2 runs (20 atoms, 36 k-points): 10 s (bands at 34 k-points) and 22 s (bands at 85 k-points) on 16 vCPUs (Intel Xeon).", "r²SCAN single point with band energies (20 atoms, 36 k-points, bands at 15 k-points): 12 s on 4 vCPUs (AMD EPYC).", "Together these used 19 vCPU-minutes."]}}